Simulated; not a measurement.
{"formula": "Na2PdRh2Se6", "space_group": "C2/m", "property": "relaxed structure and formation energy", "method": {"name": "r²SCAN", "program": "dft", "known_error": "On compounds other than oxides and halides in our tests, it missed measured formation enthalpies by 0.06 eV per atom and volumes by 1.6% on average. Its competing phases and elements may have used any of our builds. Put on one zero, their energies agreed within 0.13 meV per atom in nine of ten, but about one magnetic run in fifty ended in another state."}, "notes": ["A learned potential took the relaxation's first steps, and DFT finished it. No distortion of lower symmetry was looked for, except any that an order of spins or orbitals brings, so the crystal may be unstable against one.", "The hull is built from a list of measured and predicted phases of these elements, in the same method. Most of those were relaxed by a learned potential and then loosely by DFT, which in a few left the potential's cell as it was.", "In our tests the cohesive energies of 22 transition metals missed by 0.4 eV per atom on average, and a compound carries its elements' errors in proportion.", "A label such as Se1 counts that element's sites, in the structure's order.", "Our list of phases has no other structure of this formula, so none was compared."], "caution": "Some of these results are doubtful; see the notes after them.", "structure": {"cell": {"a": 6.466, "b": 11.231, "c": 7.08, "beta": 107.39}, "sites": [["Na", "4g", 0, 0.163, 0], ["Pd", "2c", 0, 0, 0.5], ["Rh", "4h", 0, 0.3323, 0.5], ["Se", "4i", 0.2726, 0, 0.3075], ["Se", "8j", 0.2295, 0.168, 0.6892]], "relaxed_in": "r²SCAN", "before_relaxation": {"source": "a calculated one from the Alexandria database", "space_group": "C2/m", "cell": {"a": 6.551, "b": 11.39, "c": 7.104, "beta": 107.57}, "sites": [["Na", "4g", 0, 0.1624, 0], ["Pd", "2c", 0, 0, 0.5], ["Rh", "4h", 0, 0.3323, 0.5], ["Se", "4i", 0.2737, 0, 0.3102], ["Se", "8j", 0.2288, 0.1684, 0.6867]]}}, "values": {"formation_energy_eV_per_atom": -0.697, "energy_above_hull_meV_per_atom": 21, "cohesive_energy_eV_per_atom": 3.63, "band_gap_eV": 0.59, "gap_is_direct": false, "least_direct_gap_eV": 0.83, "density_g_per_cm3": 5.63, "volume_Å3_per_atom": 22.3, "magnetic_order": "none", "dimensions_of_bonding": 3, "is_polar": false, "nearest_neighbours_Å": {"Rh–Se": 2.49, "Pd–Se": 2.52, "Na–Se": 2.98}, "neighbours": {"Na": "6 Se (2 at 2.98, 2 at 3.00 and 2 at 3.03 Å) [NaSe₆ octahedron, angles 76 to 104°]", "Pd": "6 Se (4 at 2.52 and 2 at 2.53 Å) [PdSe₆ octahedron, angles 83 to 97°]", "Rh": "6 Se (2 at 2.49, 2 at 2.50 and 2 at 2.52 Å) [RhSe₆ octahedron, angles 83 to 96°]", "Se1": "2 Rh at 2.52 Å, 1 Pd at 2.53 Å and 2 Na at 2.98 Å", "Se2": "2 Rh at 2.49 and 2.50 Å, 1 Pd at 2.52 Å and 2 Na at 3.00 and 3.03 Å"}, "shortest_distances_of_other_pairs_Å": {"Na–Na": 3.66, "Rh–Rh": 3.72, "Pd–Rh": 3.73, "Na–Pd": 3.99}, "lowest_mixture_of_other_formulas": [{"formula": "NaRh4Se8", "space_group": "Cm", "share_of_atoms": 0.591, "formation_energy_eV_per_atom": -0.628, "structure_is_by_analogy": true}, {"formula": "Na2PdSe2", "space_group": "Cmc2_1", "share_of_atoms": 0.341, "formation_energy_eV_per_atom": -0.953, "structure_is_from": "the Materials Project"}, {"formula": "PdSe2", "space_group": "Pbca", "share_of_atoms": 0.068, "formation_energy_eV_per_atom": -0.325, "structure_is_from": "the Materials Project"}], "energy_above_that_mixture_meV_per_atom": 21}, "notes_on_the_results": {"notes": ["With a gap as narrow as this crystal's, r²SCAN can put the wrong valley lowest, as it does in Ge.", "Through its 6 Se, Na shares edges with 3 Na, 2 Pd and 4 Rh, and corners with 2 Pd and 4 Rh. Through its 6 Se, Pd shares edges with 4 Na and 6 Rh, and corners with 4 Na. Through its 6 Se, Rh shares edges with 4 Na, 3 Pd and 3 Rh, and corners with 4 Na.", "The formation energy is relative to bcc Na, fcc Pd (ferromagnetic in r²SCAN, unlike the real metal; the moments lower that metal by about 10 meV per Pd atom), fcc Rh and trigonal Se.", "No moments survive from a start with parallel spins.", "The band gap is indirect, from the zone-boundary point k = (0, 1, 0) to a point near k = (0.27, 0.75, 0.22). The least direct gap lies at a point near k = (0.25, 0.71, 0.22). Here k is in the reciprocal axes of the conventional cell.", "At its size, the gap in r²SCAN is typically 20 to 40% too narrow, by our tests, and can be under half the real one."]}, "run_times": {"relaxation_and_ground_state": ["The learned potential PET-MAD, first guess at the structure, which DFT may not use (11 atoms): 13 s on 4 vCPUs (AMD EPYC).", "r²SCAN single point, 3 runs (11 atoms): from 18 s (36 k-points, spin-polarised) to 43 s (192 k-points) on 4 vCPUs (Intel Xeon), summing to 96 s.", "r²SCAN relaxation (11 atoms, 100 k-points, 6 steps): 10 s on 16 vCPUs (Intel Xeon).", "r²SCAN single point with band energies, 2 runs (11 atoms, 100 k-points): 12 s (bands at 73 k-points) and 16 s (bands at 161 k-points) on 16 vCPUs (Intel Xeon).", "r²SCAN single point with band energies, 2 runs (11 atoms, 100 k-points): 19 s (bands at 15 k-points) and 28 s (bands at 45 k-points) on 4 vCPUs (Intel Xeon).", "Together these used 21 vCPU-minutes."]}}